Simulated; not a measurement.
{"formula": "Co2Ni3Pt4", "space_group": "C2/m", "property": "magnetic ground state among collinear orders", "method": {"name": "r²SCAN", "program": "dft", "known_error": "On metals of V to Ni other than oxides and halides in our tests, it told rightly whether a magnet has a net moment or is an antiferromagnet in 82 of 96, made strong magnets' net moments 14% too large on average, and gave moments to 13 of 22 that have no magnetic order. Its competing phases and elements may have used any of our builds. Put on one zero, their energies agreed within 0.13 meV per atom in nine of ten, but about one magnetic run in fifty ended in another state."}, "notes": ["The moments are spins alone, and a site's is that within a sphere whose radius is about 0.4 of its atom's shortest bond.", "A label such as Ni1 counts that element's sites, in the structure's order.", "The values with spin–orbit coupling rest on a further run, with no atom moved and the spins started along c. All the others leave it out.", "Moments that are too large can reverse the polarisation's sign, as they do in iron.", "r²SCAN puts the magnetic metals Cr, Fe and Co too low in energy beside many of their compounds, so one that has been made can seem unstable, most of all where that element is among its competing phases.", "In our tests r²SCAN made most magnetic metals' net moments too large, a few by over half. A weak moment can be several times too large, and even a large one may not be real."], "caution": "Some of these results are doubtful; see the notes after them.", "values": {"magnetic_order": "ferromagnetic", "kind_of_order_is_decided_in_this_method": true, "net_moment_μB_per_formula_unit": 8.05, "magnetisation_T": 0.8, "site_moments_μB": {"Co": 2.16, "Ni1": 1.01, "Ni2": 0.89, "Pt1": 0.35, "Pt2": 0.36}, "spin_polarisation_at_fermi_level_percent": -62, "with_spin_orbit": {"sizes_of_spin_moments_μB": {"Co": 2.16, "Ni": {"from": 0.87, "to": 0.99}, "Pt": 0.35}, "net_spin_moment_μB_per_formula_unit": 7.97}, "without_it_on_the_same_k_points": {"sizes_of_spin_moments_μB": {"Co": 2.17, "Ni": {"from": 0.89, "to": 1.02}, "Pt": 0.37}, "net_spin_moment_μB_per_formula_unit": 8.17}, "list_of_orders": [{"order": "parallel spins", "energy_meV_per_magnetic_atom": 0}, {"order": "spins opposed in none of the Co–Co pairs at 2.41 Å, none of the Co–Ni1 pairs at 2.75 Å and half of the Ni2–Ni2 pairs at 3.70 Å", "energy_meV_per_magnetic_atom": 5.6}, {"order": "spins opposed in none of the Co–Co pairs at 2.41 Å, none of the Co–Ni1 pairs at 2.75 Å and all of the Ni2–Ni2 pairs at 3.70 Å", "energy_meV_per_magnetic_atom": 12.4}, {"order": "spins opposed in all of the Co–Co pairs at 2.41 Å, none of the Co–Ni1 pairs at 2.75 Å and none of the Ni2–Ni2 pairs at 3.70 Å", "energy_meV_per_magnetic_atom": 147}]}, "structure": {"cell": {"a": 13.624, "b": 2.682, "c": 7.158, "beta": 116.02}, "sites": [["Co", "4i", 0.3248, 0, 0.0058], ["Ni", "2a", 0, 0, 0], ["Ni", "4i", 0.148, 0, 0.6753], ["Pt", "4i", 0.1886, 0, 0.3131], ["Pt", "4i", 0.4874, 0, 0.68]], "relaxed_in": "r²SCAN", "starting_structure": "a calculated one from the Alexandria database"}, "ground_state": {"method": "r²SCAN", "program": "dft", "energy_above_hull_meV_per_atom": 47}, "notes_on_the_results": {"notes": ["By their coarse meshes of k-points, the list's energies can be several meV off.", "The polarisation is averaged over about 0.1 eV, and is negative since it favours the minority spin.", "This is the lowest state found from 27 collinear starts. The list's distances and energies, per Co or Ni atom, are from rougher runs with fewer k-points, on the structure relaxed from parallel spins. With the two compared states relaxed and with the full k-points, the best other state of short period (spins opposed in none of the Co–Co pairs at 2.41 Å, none of Co–Ni1 at 2.75 Å and all of Ni2–Ni2 at 3.70 Å) lies 11.1 meV per Co or Ni atom higher. An order that turns over less often, as with two layers up and two down, or unevenly, as with one spin in four, lies closer to parallel spins, at +5.9 meV per Co or Ni atom with the full k-points, but isn't counted as the best other state. The list leaves out further states, from +46 up."]}}